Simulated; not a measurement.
{"formula": "Pd2PtCu3", "space_group": "Cmmm", "property": "relaxed structure and formation energy", "method": {"name": "r²SCAN", "program": "dft", "known_error": "On alloys and other crystals with few anions or none in our tests, it missed measured formation enthalpies by 0.05 eV per atom and volumes by 1.5% on average. Its competing phases and elements may have used any of our builds. Put on one zero, their energies agreed within 0.13 meV per atom in nine of ten, but about one magnetic run in fifty ended in another state."}, "notes": ["A learned potential took the relaxation's first steps, and DFT finished it. No distortion of lower symmetry was looked for, except any that an order of spins or orbitals brings, so the crystal may be unstable against one.", "The values with spin–orbit coupling rest on a further run, with no atom moved. All the others leave it out.", "The hull is built from a list of measured and predicted phases of these elements, in the same method. Most of those were relaxed by a learned potential and then loosely by DFT, which in a few left the potential's cell as it was.", "In our tests the cohesive energies of 22 transition metals missed by 0.4 eV per atom on average, and a compound carries its elements' errors in proportion.", "The states at the Fermi level are averaged over about 0.1 eV.", "A label such as Pd1 counts that element's sites, in the structure's order.", "The formation energy is relative to fcc Pd (ferromagnetic in r²SCAN, unlike the real metal; the moments lower that metal by about 10 meV per Pd atom), fcc Pt and fcc Cu.", "Our list of phases has no other structure of this formula, so none was compared."], "structure": {"cell": {"a": 3.93, "b": 11.783, "c": 6.905}, "sites": [["Pd", "2a", 0, 0, 0], ["Pd", "2d", 0, 0, 0.5], ["Pd", "4i", 0, 0.3337, 0], ["Pt", "4j", 0, 0.3332, 0.5], ["Cu", "4l", 0, 0.5, 0.2503], ["Cu", "8n", 0, 0.1666, 0.2494]], "relaxed_in": "r²SCAN", "before_relaxation": {"source": "a calculated one from the Alexandria database", "space_group": "Cmmm", "cell": {"a": 3.986, "b": 11.988, "c": 6.947}, "sites": [["Pd", "2a", 0, 0, 0], ["Pd", "2d", 0, 0, 0.5], ["Pd", "4i", 0, 0.3337, 0], ["Pt", "4j", 0, 0.3329, 0.5], ["Cu", "4l", 0, 0.5, 0.2505], ["Cu", "8n", 0, 0.1666, 0.2497]]}}, "values": {"formation_energy_eV_per_atom": -0.128, "energy_above_hull_meV_per_atom": 16, "cohesive_energy_eV_per_atom": 4.39, "band_gap_eV": 0.0, "states_at_fermi_level_per_eV_per_atom": 0.55, "unenhanced_sommerfeld_coefficient_mJ_per_K2_per_mol_of_atoms": 1.3, "density_g_per_cm3": 12.44, "volume_Å3_per_atom": 13.32, "magnetic_order": "none", "formation_energy_with_spin_orbit_eV_per_atom": -0.123, "band_gap_with_spin_orbit_eV": 0.0, "states_at_fermi_level_with_spin_orbit_per_eV_per_atom": 0.59, "dimensions_of_bonding": 3, "is_polar": false, "nearest_neighbours_Å": {"Pd–Cu": 2.61, "Pt–Cu": 2.61}, "neighbours": {"Pd1": "8 Cu (4 at 2.61 and 4 at 2.62 Å) and 4 Pd at 2.77 Å [cuboctahedron]", "Pd2": "8 Cu (4 at 2.61 and 4 at 2.62 Å) and 4 Pt at 2.78 Å [cuboctahedron]", "Pd3": "8 Cu (6 at 2.61 and 2 at 2.62 Å) and 4 Pd (2 at 2.77 and 2 at 2.78 Å) [cuboctahedron]", "Pt": "8 Cu (2 at 2.61 and 6 at 2.62 Å), 2 Pt at 2.78 Å and 2 Pd at 2.78 Å [cuboctahedron]", "Cu1": "6 Pd (4 at 2.61 and 2 at 2.62 Å), 2 Pt at 2.61 Å and 4 Cu at 2.78 Å [cuboctahedron]", "Cu2": "5 Pd (3 at 2.61 and 2 at 2.62 Å), 3 Pt at 2.62 Å and 4 Cu at 2.78 Å [cuboctahedron]"}, "lowest_mixture_of_other_formulas": [{"formula": "PdCu", "space_group": "Pm-3m", "share_of_atoms": 0.667, "formation_energy_eV_per_atom": -0.124, "structure_is_from": "the Materials Project"}, {"formula": "PtCu", "space_group": "R-3m", "share_of_atoms": 0.333, "formation_energy_eV_per_atom": -0.184, "structure_is_from": "the Materials Project"}], "energy_above_that_mixture_meV_per_atom": 16}, "notes_on_the_results": {"notes": ["The relaxed crystal is itself among the listed phases, one from Alexandria.", "No lower state came from starting with parallel or opposed spins."]}, "run_times": {"relaxation_and_ground_state": ["The learned potential PET-MAD, first guess at the structure, which DFT may not use (12 atoms): 11 s on 4 vCPUs (Intel Xeon).", "r²SCAN single point, 10 runs (12 atoms): from 19 s (225 k-points, light settings) to 59 s (225 k-points, spin-polarised, light settings) on 4 vCPUs (Intel Xeon), summing to 5.3 min.", "r²SCAN single point, 4 runs (24 atoms, spin-polarised, light settings): from 17 s (108 k-points) to 79 s (150 k-points) on 16 vCPUs (Intel Xeon), summing to 2.6 min.", "r²SCAN relaxation, 2 runs (12 atoms, 6 steps): 11 s (240 k-points) and 35 s (540 k-points) on 16 vCPUs.", "r²SCAN single point with band energies (12 atoms, 300 k-points, bands at 244 k-points): 38 s on 16 vCPUs (Intel Xeon).", "r²SCAN single point with density of states (12 atoms, 144 k-points, 1,152-point k-mesh for the density of states): 10 s on 16 vCPUs (Intel Xeon).", "r²SCAN+SOC single point with density of states (12 atoms, 144 k-points, 1,152-point k-mesh for the density of states): 76 s on 16 vCPUs (Intel Xeon).", "Together these used 1.8 vCPU-hours."]}}